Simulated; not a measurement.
{"formula": "LiAcCd2O4", "space_group": "Cmcm", "property": "relaxed structure and formation energy", "method": {"name": "r²SCAN", "program": "dft", "known_error": "On oxides and halides in our tests, it missed measured formation enthalpies by 0.07 eV per atom and volumes by 1% on average."}, "notes": ["A learned potential took the relaxation's first steps, and DFT finished it. No distortion of lower symmetry was looked for, except any that an order of spins or orbitals brings, so the crystal may be unstable against one.", "The values with spin–orbit coupling rest on a further run, with no atom moved. All the others leave it out.", "The hull is built from a list of measured and predicted phases of these elements, in the same method. Most of those were relaxed by a learned potential and then loosely by DFT, which in a few left the potential's cell as it was.", "A label such as O1 counts that element's sites, in the structure's order.", "The formation energy is relative to bcc Li, hcp Cd, fcc Ac and O₂ molecules.", "Our list of phases has no other structure of this formula, so none was compared.", "Actinium has no stable isotope, so this crystal is radioactive.", "The gap of an oxide of Zn, Cd, In or tetravalent Sn in r²SCAN is often half the real one."], "values": {"formation_energy_eV_per_atom": -2.093, "energy_above_hull_meV_per_atom": 33, "cohesive_energy_eV_per_atom": 4.42, "band_gap_eV": 1.92, "gap_is_direct": false, "least_direct_gap_eV": 1.96, "density_g_per_cm3": 8.07, "volume_Å3_per_atom": 13.45, "magnetic_order": "none", "formation_energy_with_spin_orbit_eV_per_atom": -2.09, "band_gap_with_spin_orbit_eV": 1.92, "least_direct_gap_with_spin_orbit_eV": 1.95, "dimensions_of_bonding": 3, "is_polar": false, "nearest_neighbours_Å": {"Li–O": 1.88, "Cd–O": 2.22, "Ac–O": 2.58}, "neighbours": {"Li": "4 O (2 at 1.88 and 2 at 2.04 Å) [LiO₄ tetrahedron, angles 95 to 117°]", "Cd": "6 O at 2.22 to 2.50 Å, 2 Li at 2.83 Å and 1 Cd at 3.13 Å [CdO₆ octahedron, uneven bonds, angles 84 to 96°]", "Ac": "8 O (4 at 2.58, 2 at 2.60 and 2 at 3.02 Å) and 1 Li at 2.99 Å [1 more O at 3.65 Å]", "O1": "4 Cd at 2.34 Å and 2 Ac at 3.02 Å", "O2": "2 Li at 2.04 Å (117° apart), 2 Cd at 2.33 Å and 2 Ac at 2.60 Å", "O3": "1 Li at 1.88 Å, 3 Cd (1 at 2.22 and 2 at 2.50 Å) and 2 Ac at 2.58 Å"}, "shortest_distances_of_other_pairs_Å": {"Li–Li": 3.48, "Ac–Ac": 3.48, "Cd–Ac": 3.64}, "lowest_mixture_of_other_formulas": [{"formula": "CdO", "space_group": "Fm-3m", "share_of_atoms": 0.375, "formation_energy_eV_per_atom": -1.257, "structure_is_from": "the Materials Project"}, {"formula": "Ac2O3", "space_group": "P-3m1", "share_of_atoms": 0.312, "formation_energy_eV_per_atom": -3.6, "structure_is_from": "the Materials Project"}, {"formula": "Li2CdO2", "space_group": "P-3m1", "share_of_atoms": 0.312, "formation_energy_eV_per_atom": -1.693, "structure_is_from": "OQMD"}], "energy_above_that_mixture_meV_per_atom": 33}, "structure": {"cell": {"a": 3.484, "b": 11.147, "c": 11.079}, "sites": [["Li", "4c", 0, 0.1597, 0.25], ["Cd", "8f", 0, 0.3692, 0.5511], ["Ac", "4c", 0, 0.8912, 0.25], ["O", "4a", 0, 0, 0], ["O", "4c", 0, 0.5641, 0.25], ["O", "8f", 0, 0.2742, 0.1249]], "relaxed_in": "r²SCAN", "before_relaxation": {"source": "a calculated one from the Alexandria database", "space_group": "Cmcm", "cell": {"a": 3.522, "b": 11.312, "c": 11.205}, "sites": [["Li", "4c", 0, 0.1586, 0.25], ["Cd", "8f", 0, 0.3696, 0.5508], ["Ac", "4c", 0, 0.891, 0.25], ["O", "4a", 0, 0, 0], ["O", "4c", 0, 0.5614, 0.25], ["O", "8f", 0, 0.2766, 0.1263]]}}, "notes_on_the_results": {"notes": ["Through its 4 O, Li shares edges with 4 Cd and 3 Ac, and corners with 2 Li (Li–O–Li 117°), 2 Cd and 2 Ac. Through its 6 O, Cd shares edges with 2 Li, 5 Cd and 5 Ac, and corners with 1 Li, 3 Cd (Cd–O–Cd 143 to 180°) and 2 Ac. Through its 8 O, Ac shares faces with 2 Ac, edges with 3 Li and 10 Cd, and corners with 2 Li, 4 Cd and 2 Ac.", "No moments survive from a start with parallel spins.", "The band gap is indirect, from the zone-boundary point k = (0, 1, 0) to Γ. The least direct gap lies at Γ. Here k is in the reciprocal axes of the conventional cell."]}, "run_times": {"relaxation_and_ground_state": ["The learned potential PET-MAD, first guess at the structure, which DFT may not use (16 atoms): 16 s on 4 vCPUs (Intel Xeon).", "r²SCAN single point, 3 runs (16 atoms): from 18 s (40 k-points) to 88 s (48 k-points, spin-polarised) on 4 vCPUs (Intel Xeon), summing to 2.8 min.", "r²SCAN relaxation (16 atoms, 48 k-points, 7 steps): 2.3 min on 4 vCPUs (Intel Xeon).", "r²SCAN single point with band energies (16 atoms, 48 k-points, bands at 70 k-points): 13 s on 16 vCPUs (Intel Xeon).", "r²SCAN single point with band energies (16 atoms, 48 k-points, bands at 15 k-points): 37 s on 4 vCPUs (Intel Xeon).", "r²SCAN+SOC single point with band energies (16 atoms, 40 k-points, bands at 10 k-points): 56 s on 16 vCPUs (Intel Xeon).", "Together these used 43 vCPU-minutes."]}}